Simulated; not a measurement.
{"formula": "ZrCoAl4", "space_group": "Pmma", "property": "Bader charges", "method": {"name": "r²SCAN, with Bader's analysis of the density", "program": "our DFT code", "known_error": "In our tests on over 100 crystals, our DFT code's and VASP's mean charges of an element differed by 0.01 e in the median, and by about 0.3 e at most, in perchlorates, where our DFT code's match a calculation with all the electrons."}, "notes": ["Sites are numbered by element in the order of the structure's list, and are given only where an element's atoms differ by 0.05 e or more.", "A Bader charge is not an oxidation state: in a salt it's usually smaller, and in an alloy it also counts how the atoms share the space.", "Our own script averages the atoms' charges, and gives any maximum of the density on a bond between two like atoms of a non-metal or metalloid to those atoms.", "Electrons between the atoms, as in an electride, count as an atom's unless the density has a maximum there.", "The remaining notes are on the crystal's structure and ground state.", "r²SCAN puts the magnetic metals Cr, Fe and Co too low in energy beside many of their compounds, so one that has been made can seem unstable, most of all where that element is among its competing phases."], "caution": "The crystal's structure or ground state is in some doubt; see the notes after the results.", "values": {"mean_charges_e": {"Zr": 1.23, "Co": -4.58, "Al": 0.84}, "charges_of_unlike_sites_e": {"Al1": 1.34, "Al2": 0.69, "Al3": 0.66}, "mean_basin_volumes_Å3": {"Zr": 16.7, "Co": 29.9, "Al": 11.9}}, "structure": {"cell": {"a": 7.49, "b": 3.857, "c": 6.519}, "sites": [["Zr", "2e", 0.25, 0, 0.3755], ["Co", "2e", 0.25, 0, 0.8052], ["Al", "2a", 0, 0, 0], ["Al", "2f", 0.25, 0.5, 0.0448], ["Al", "4j", 0.0689, 0.5, 0.6823]], "relaxed_in": "r²SCAN", "starting_structure": "a calculated one from the Alexandria database"}, "ground_state": {"method": "r²SCAN", "program": "our DFT code", "energy_above_hull_meV_per_atom": 110, "magnetic_order": "none", "kind_of_order_is_decided_in_this_method": false}, "notes_on_the_results": {"notes": ["The remaining notes are on the crystal's structure and ground state.", "The magnetic order is undecided, since the lowest states are too close to rank with confidence."]}, "run_times": {"this_property": ["Our DFT code, r²SCAN single point with Bader charges (12 atoms, 480 k-points): 16 s on 16 vCPUs (AMD EPYC)."]}}